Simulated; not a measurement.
{"material": "amorphous SiO₂/largely crystalline HfO₂ with an oxide layer of Ag", "family": "dipole layers between amorphous silica and largely crystalline hafnia", "design": {"dopant": "Ag", "codopant": null, "share": 50}, "added_cations_1e14_per_cm2": {"Ag": 7.26}, "method": "Learned potentials made this structure. NEP89 quenched the two films, and PET-MAD relaxed them, and then, with every mass set to 25 u, melted the middle of the stack at 5000 K, held it at 3200 K for 4.5 ps, cooled it to 1400 K in 9 ps and then to 100 K, and relaxed it. r²SCAN at 500 eV (PAW, Γ point, dipole correction) then relaxed it for up to 12 steps, towards 0.12 eV/Å. Atoms tagged 0 stayed where the potentials put them, and those tagged 2 moved as one body. The undoped stacks' and crystalline oxides' values were calculated beforehand in the DFT code, with the same PAW files. A threshold shift is the vacuum step of a blank, which is the same stack with a layer of HfO₂, less this stack's.", "check_against_measurements": "This method missed its check: for six elements, differences between mean shifts were 0.32 V off, where 0.25 was allowed and predicting no change gives 0.44. That supports a large change's direction, and not its size. The other quantities are unchecked. No measured shift was compared for Ag.", "limits": "There is no silicon channel, gate metal or fixed charge, and the layer was put at the interface by hand. The potentials have no explicit long-range electrostatics. PET-MAD's energies favour large dipoles more than r²SCAN's do, so it probably exaggerates differences between layers. The slab's free faces can set its gap. The melt's height is fixed by an assumed volume for each oxide, which the added thickness mostly repeats.", "note": "This is one small glass. Its step scatters from glass to glass by 0.6 to 1.2 V, depending on the layer, so only the mean of many is a prediction. A state's shares are as the DFT code divides it among the atoms, and another division would give other shares.", "zero_of_the_shifts": "The blank only adds HfO₂ to HfO₂, which should shift nothing, yet its vacuum step lies 0.26 ± 0.05 V from that of the stack with no layer, for an unknown cause. So the zero of these shifts is unsure by about that much, and those from the blank were mostly more negative than the measured ones.", "threshold_shift_of_all_cells_V": {"mean": -0.943, "standard_error": 0.082, "cells": 121, "mean_from_the_stack_with_no_layer": -0.669}, "r2SCAN": {"vacuum_step_hafnia_less_silica_eV": 0.206, "slab_gap_eV": 1.74, "highest_filled_state_shares": {"O": 0.47, "Si": 0.01, "Hf": 0.02, "Ag": 0.5}, "lowest_empty_state_shares": {"O": 0.37, "Si": 0.02, "Hf": 0.04, "Ag": 0.56}, "threshold_shift_V": -2.028, "largest_force_left_eV_per_angstrom": 0.082, "dopants": {"Ag": {"effective_coordination_number": 2.36, "oxygen_bond_angstrom": 2.208, "share_of_its_oxygens_on_Si": 0.36, "share_of_its_oxygens_on_Hf": 0.64}}, "Si_O_Si_bridges": 46, "oxygens_on_one_Si": 4, "O_O_bonds": 0}, "structure_from_the_learned_potentials": {"cell_angstrom": [10.5, 10.5, 28.0], "elements": "O O Si O O O O O O Si Si Si Si O O Si O Si O O O Si Si O O Si O O Si O O O O Si O Si Si O O Si O O O O O O O O Si O O O Si O O O O Si Si Si Si O Si Si O O O O O Si O O Hf O O Hf O Hf Hf O O O Hf Hf O O Hf O Hf O Hf O O O Hf O Hf O O O O O Hf O O O O O O O O O O O O O O O O Hf O O Hf Hf O O O Hf O O Hf Hf O O O Hf O O Hf Hf O Hf Hf Hf Ag Ag Ag Ag Ag Ag O O Ag Ag O O", "tags": "110010010100100011101110111010101001111001101001011001010110000100111010212121212121211122222212111112212222111211112111111211222211222212212122111111111111", "positions_angstrom": [[7.869, 4.012, 13.215], [4.485, 8.19, 9.742], [0.344, 5.976, 5.992], [9.718, 9.804, 5.18], [6.547, 2.318, 9.969], [4.152, 6.838, 7.678], [7.251, 0.693, 5.064], [3.256, 2.176, 15.201], [0.529, 8.757, 7.299], [3.871, 9.932, 12.317], [0.458, 9.596, 8.671], [3.5, 6.407, 6.251], [3.775, 4.487, 11.67], [6.832, 5.11, 6.542], [0.654, 3.058, 7.723], [5.507, 4.121, 6.41], [4.973, 8.726, 12.202], [9.472, 9.857, 11.206], [8.025, 5.913, 8.833], [6.113, 8.684, 7.684], [1.144, 2.462, 10.229], [5.558, 3.536, 9.518], [7.488, 5.86, 10.345], [4.323, 5.068, 5.795], [9.126, 8.736, 12.264], [1.876, 9.847, 11.077], [10.209, 3.449, 12.116], [5.189, 3.599, 7.918], [0.23, 2.079, 8.964], [5.562, 2.706, 5.538], [6.66, 7.166, 10.897], [8.28, 10.356, 7.268], [4.196, 0.672, 13.312], [6.818, 10.139, 7.951], [4.544, 0.043, 5.148], [1.246, 3.141, 11.703], [9.234, 4.685, 12.638], [2.413, 9.066, 12.453], [9.617, 9.39, 9.635], [5.759, 1.071, 5.701], [3.595, 9.379, 7.299], [4.312, 6.072, 11.608], [6.334, 4.761, 10.21], [9.48, 6.137, 6.921], [2.137, 4.515, 11.65], [8.721, 3.647, 7.272], [3.735, 7.748, 5.289], [1.649, 9.082, 9.67], [0.486, 8.895, 5.665], [9.129, 1.994, 9.352], [8.734, 5.557, 11.329], [1.92, 6.02, 6.469], [4.563, 8.34, 8.103], [8.437, 0.671, 11.423], [1.916, 9.595, 5.22], [4.172, 3.598, 10.355], [0.292, 7.362, 5.095], [5.068, 7.476, 11.093], [3.418, 2.172, 13.625], [8.717, 0.44, 5.796], [3.476, 9.358, 5.67], [0.119, 4.393, 5.513], [10.071, 3.192, 6.507], [7.804, 1.32, 10.032], [9.642, 1.796, 5.795], [0.574, 0.648, 8.295], [0.462, 0.02, 11.497], [3.296, 0.161, 10.946], [4.178, 3.538, 12.981], [8.234, 5.179, 7.409], [7.094, 10.45, 9.491], [5.866, 0.78, 7.298], [6.628, 5.953, 21.409], [10.099, 3.197, 18.903], [4.879, 7.067, 21.118], [6.593, 6.989, 17.37], [6.627, 4.58, 22.881], [4.894, 4.339, 18.77], [1.38, 3.29, 22.509], [6.659, 8.447, 18.788], [3.13, 4.581, 22.88], [6.552, 0.429, 19.311], [8.379, 8.54, 22.505], [3.14, 1.844, 17.253], [1.382, 9.795, 20.922], [9.965, 1.424, 15.412], [8.353, 4.372, 18.793], [6.642, 3.183, 19.19], [3.128, 5.953, 21.406], [3.128, 9.83, 22.881], [10.129, 0.707, 21.405], [10.129, 4.583, 22.882], [3.129, 2.14, 22.936], [6.629, 7.39, 22.934], [1.415, 9.65, 18.783], [1.38, 4.544, 20.925], [10.169, 7.029, 17.707], [10.126, 5.706, 19.275], [3.12, 5.69, 19.276], [1.308, 3.032, 17.027], [1.366, 5.724, 17.288], [8.377, 4.545, 20.926], [8.379, 3.289, 22.509], [10.154, 8.418, 19.142], [10.129, 2.142, 22.933], [3.128, 7.389, 22.931], [4.879, 1.818, 21.118], [10.129, 7.392, 22.933], [8.225, 2.984, 17.214], [3.104, 8.419, 19.17], [4.673, 8.225, 17.213], [8.377, 9.794, 20.921], [8.253, 0.491, 17.387], [10.146, 0.444, 19.182], [8.647, 8.295, 17.084], [3.201, 0.468, 19.166], [8.378, 7.069, 21.117], [3.089, 3.195, 18.826], [6.62, 5.714, 19.201], [6.601, 1.758, 17.77], [6.557, 7.426, 15.326], [5.007, 2.948, 17.251], [10.166, 1.694, 17.397], [6.628, 0.704, 21.408], [1.992, 2.163, 12.78], [1.446, 0.524, 17.294], [10.128, 9.833, 22.875], [1.38, 8.54, 22.505], [4.878, 9.791, 20.924], [1.38, 1.821, 21.118], [8.417, 9.561, 18.787], [1.344, 4.281, 18.744], [4.88, 4.542, 20.923], [6.63, 2.14, 22.934], [6.63, 9.831, 22.88], [4.879, 8.537, 22.507], [8.401, 5.793, 17.31], [8.379, 1.82, 21.117], [3.128, 0.704, 21.409], [3.097, 7.014, 17.732], [1.378, 7.07, 21.116], [4.826, 9.603, 18.772], [10.128, 5.955, 21.409], [4.88, 3.289, 22.507], [9.217, 1.325, 13.475], [0.363, 7.524, 13.19], [7.769, 8.194, 13.78], [5.74, 9.551, 15.511], [6.776, 5.601, 14.26], [0.536, 4.231, 15.284], [4.847, 5.751, 17.299], [4.964, 0.439, 17.163], [9.253, 9.792, 15.479], [8.172, 3.402, 15.195], [1.393, 8.199, 17.259], [10.108, 5.514, 13.713]]}, "structure_after_r2SCAN": {"cell_angstrom": [10.5, 10.5, 28.0], "elements": "O O Si O O O O O O Si Si Si Si O O Si O Si O O O Si Si O O Si O O Si O O O O Si O Si Si O O Si O O O O O O O O Si O O O Si O O O O Si Si Si Si O Si Si O O O O O Si O O Hf O O Hf O Hf Hf O O O Hf Hf O O Hf O Hf O Hf O O O Hf O Hf O O O O O Hf O O O O O O O O O O O O O O O O Hf O O Hf Hf O O O Hf O O Hf Hf O O O Hf O O Hf Hf O Hf Hf Hf Ag Ag Ag Ag Ag Ag O O Ag Ag O O", "tags": "110010010100100011101110111010101001111001101001011001010110000100111010212121212121211122222212111112212222111211112111111211222211222212212122111111111111", "positions_angstrom": [[7.861, 4.334, 13.003], [4.457, 8.25, 9.723], [0.344, 5.976, 5.992], [9.718, 9.804, 5.18], [6.531, 2.343, 9.958], [4.152, 6.838, 7.678], [7.251, 0.693, 5.064], [3.224, 2.361, 15.066], [0.529, 8.757, 7.299], [3.884, 10.059, 12.257], [0.458, 9.596, 8.671], [3.5, 6.407, 6.251], [3.774, 4.613, 11.606], [6.832, 5.11, 6.542], [0.654, 3.058, 7.723], [5.507, 4.121, 6.41], [4.983, 8.851, 12.144], [9.496, 9.922, 11.172], [7.947, 6.007, 8.747], [6.113, 8.684, 7.684], [1.113, 2.54, 10.2], [5.581, 3.595, 9.517], [7.496, 5.966, 10.285], [4.323, 5.068, 5.795], [9.184, 8.812, 12.236], [1.888, 9.921, 11.039], [10.224, 3.663, 12.05], [5.189, 3.599, 7.918], [0.222, 2.082, 8.958], [5.562, 2.706, 5.538], [6.65, 7.253, 10.832], [8.28, 10.356, 7.268], [4.22, 0.826, 13.208], [6.818, 10.139, 7.951], [4.544, 0.043, 5.148], [1.24, 3.288, 11.637], [9.279, 4.953, 12.503], [2.425, 9.217, 12.451], [9.607, 9.414, 9.61], [5.759, 1.071, 5.701], [3.595, 9.379, 7.299], [4.324, 6.184, 11.582], [6.408, 4.789, 10.21], [9.48, 6.137, 6.921], [2.143, 4.647, 11.55], [8.721, 3.647, 7.272], [3.735, 7.748, 5.289], [1.645, 9.086, 9.672], [0.486, 8.895, 5.665], [9.112, 2.002, 9.302], [8.837, 5.767, 11.145], [1.92, 6.02, 6.469], [4.563, 8.34, 8.103], [8.438, 0.722, 11.384], [1.916, 9.595, 5.22], [4.177, 3.728, 10.294], [0.292, 7.362, 5.095], [5.073, 7.577, 11.075], [3.419, 2.313, 13.514], [8.717, 0.44, 5.796], [3.476, 9.358, 5.67], [0.119, 4.393, 5.513], [10.071, 3.192, 6.507], [7.788, 1.349, 10.002], [9.642, 1.796, 5.795], [0.574, 0.648, 8.295], [0.475, 0.121, 11.406], [3.302, 0.232, 10.858], [4.192, 3.663, 12.89], [8.234, 5.179, 7.409], [7.077, 10.469, 9.486], [5.866, 0.78, 7.298], [6.576, 6.379, 21.146], [10.061, 3.619, 18.663], [4.827, 7.492, 20.854], [6.519, 7.372, 17.154], [6.575, 5.006, 22.618], [4.838, 4.741, 18.523], [1.329, 3.715, 22.246], [6.615, 8.853, 18.542], [3.078, 5.006, 22.616], [6.518, 0.837, 19.05], [8.328, 8.966, 22.241], [3.103, 2.2, 17.117], [1.33, 10.221, 20.659], [9.972, 1.811, 15.207], [8.31, 4.782, 18.544], [6.602, 3.6, 18.929], [3.076, 6.379, 21.143], [3.077, 10.256, 22.618], [10.077, 1.132, 21.142], [10.077, 5.009, 22.618], [3.077, 2.565, 22.672], [6.577, 7.815, 22.67], [1.35, 10.027, 18.529], [1.329, 4.97, 20.662], [10.11, 7.423, 17.442], [10.079, 6.126, 19.009], [3.06, 6.116, 19.005], [1.295, 3.414, 16.824], [1.315, 6.13, 17.02], [8.325, 4.97, 20.663], [8.328, 3.715, 22.245], [10.101, 8.829, 18.862], [10.077, 2.567, 22.67], [3.076, 7.815, 22.668], [4.827, 2.244, 20.855], [10.077, 7.818, 22.669], [8.21, 3.37, 16.987], [3.047, 8.831, 18.882], [4.643, 8.628, 16.955], [8.326, 10.22, 20.658], [8.2, 0.876, 17.104], [10.077, 0.857, 18.928], [8.583, 8.692, 16.817], [3.167, 0.881, 18.904], [8.327, 7.495, 20.854], [3.042, 3.611, 18.632], [6.564, 6.127, 18.934], [6.558, 2.163, 17.52], [6.435, 7.702, 15.109], [4.945, 3.34, 17.027], [10.131, 2.103, 17.198], [6.577, 1.13, 21.145], [2.0, 2.286, 12.669], [1.389, 0.906, 17.075], [10.076, 10.258, 22.611], [1.328, 8.965, 22.242], [4.827, 10.217, 20.66], [1.329, 2.247, 20.855], [8.357, 9.978, 18.53], [1.307, 4.709, 18.506], [4.828, 4.968, 20.66], [6.578, 2.565, 22.671], [6.578, 10.256, 22.616], [4.828, 8.963, 22.244], [8.351, 6.186, 17.052], [8.327, 2.246, 20.854], [3.077, 1.13, 21.146], [3.05, 7.422, 17.455], [1.327, 7.495, 20.853], [4.796, 9.997, 18.519], [10.076, 6.381, 21.146], [4.828, 3.714, 22.244], [9.117, 1.545, 13.35], [0.328, 7.953, 13.637], [7.785, 8.479, 13.742], [5.763, 9.949, 15.25], [6.753, 5.903, 14.041], [0.522, 4.545, 15.099], [4.78, 6.143, 17.044], [4.951, 0.824, 16.934], [9.416, 10.118, 15.322], [8.121, 3.697, 14.967], [1.33, 8.607, 16.962], [10.13, 5.818, 13.555]]}, "run_times": ["melt and quench of 2 cells with the learned potential PET-MAD, 64 runs (156 atoms): 2,082 to 5,046 s each on 4 vCPUs (AMD EPYC, Intel Xeon).", "r²SCAN relaxation, 124 runs (156 atoms): 103 to 966 s each on 16 vCPUs (AMD EPYC, Intel Xeon).", "HSE06 single point, 4 runs (156 atoms): 426 to 676 s each on 16 vCPUs (AMD EPYC, Intel Xeon)."]}